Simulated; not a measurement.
{"formula": "Na2NdBiTe4", "space_group": "P2/m", "property": "band gap", "method": {"name": "HSE06, without phonons or spin–orbit coupling, but for the values that name the coupling", "program": "our DFT code", "known_error": "In our tests on 56 compounds of Tl, Pb or Bi, HSE06 without spin–orbit coupling missed the measured gap by 0.5 eV on average, and was usually too wide."}, "notes": ["Real 4f levels can lie within the gap, and absorb light below it.", "In our tests on 16 gaps under 4 eV, HSE06 with the coupling was 0.2 eV narrower than measured on average, and it can be 1 eV narrower in an ionic crystal.", "Coordinates of k are in the reciprocal axes of the conventional cell.", "The remaining notes are on the crystal's structure and ground state.", "Nd is calculated as trivalent, with its 4f electrons held in the core, so their moment and levels are left out. Its PAW file is pslibrary's, regenerated with an added f projector that was set by agreement with VASP.", "The ground state's values with spin–orbit coupling are our DFT code's without it, plus the changes that VASP finds in r²SCAN, since our DFT code can't add it with our PAW files that hold 4f electrons in the core."], "caution": "The crystal's structure or ground state is in some doubt; see the notes after the results.", "structure": {"cell": {"a": 7.8, "b": 4.489, "c": 7.888, "beta": 109.18}, "sites": [["Na", "1a", 0, 0, 0], ["Na", "1e", 0.5, 0.5, 0], ["Nd", "1f", 0, 0.5, 0.5], ["Bi", "1g", 0.5, 0, 0.5], ["Te", "2m", 0.2503, 0, 0.7421], ["Te", "2n", 0.2558, 0.5, 0.2583]], "relaxed_in": "r²SCAN+rVV10", "starting_structure": "a calculated one from the Alexandria database"}, "values": {"band_gap_eV": 1.85, "gap_type": "indirect", "valence_top_at": "zone-boundary point k = (0, 0.5, 0)", "conduction_bottom_at": "zone-boundary point k = (0, 0, 0.5)", "least_direct_gap_eV": 2.06, "least_direct_gap_at": "zone-boundary point k = (0.5, 0, 0)", "band_gap_with_spin_orbit_eV": 1.27, "least_direct_gap_with_spin_orbit_eV": 1.45}, "ground_state": {"method": "r²SCAN+rVV10", "program": "our DFT code", "energy_above_hull_meV_per_atom": 8, "band_gap_eV": 1.66, "band_gap_with_spin_orbit_eV": 1.08, "magnetic_order_without_4f_moments": "none"}, "notes_on_the_results": {"notes": ["The gap with spin–orbit coupling is HSE06's, less the 0.58 eV that the coupling takes from the gap in VASP's r²SCAN on this structure. That is only an estimate, and may be too wide, since VASP's band edges weren't searched for. The least direct gap with it is estimated in the same way. The coupling can't be added in our DFT code, since our PAW files with 4f electrons in the core are only scalar-relativistic.", "The remaining notes are on the crystal's structure and ground state.", "The ground state's band edges weren't searched for again with spin–orbit coupling, so its gap with that may be too wide."]}, "run_times": {"this_property": ["Our DFT code, HSE06 single point with band energies (8 atoms, 45 k-points, bands at 10 k-points): 3.6 min on 16 vCPUs (AMD EPYC)."]}}